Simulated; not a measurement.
{"material": "amorphous SiO₂/largely crystalline HfO₂ with an oxide layer of 75% Ag and 25% Ti", "family": "dipole layers between amorphous silica and largely crystalline hafnia", "design": {"dopant": "Ag", "codopant": "Ti", "share": 25}, "added_cations_1e14_per_cm2": {"Ag": 5.44, "Ti": 1.81}, "method": "Learned potentials made this structure. NEP89 quenched the two films, and PET-MAD relaxed them, and then, with every mass set to 25 u, melted the middle of the stack at 5000 K, held it at 3200 K for 4.5 ps, cooled it to 1400 K in 9 ps and then to 100 K, and relaxed it. r²SCAN at 500 eV (PAW, Γ point, dipole correction) then relaxed it for up to 12 steps, towards 0.12 eV/Å. Atoms tagged 0 stayed where the potentials put them, and those tagged 2 moved as one body. The undoped stacks' and crystalline oxides' values were calculated beforehand in the DFT code, with the same PAW files. A threshold shift is the vacuum step of a blank, which is the same stack with a layer of HfO₂, less this stack's.", "check_against_measurements": "This method missed its check: for six elements, differences between mean shifts were 0.32 V off, where 0.25 was allowed and predicting no change gives 0.44. That supports a large change's direction, and not its size. The other quantities are unchecked. No measured shift was compared for Ag. Measured with Ti alone, in other stacks: about +0.25 V for 1 nm of its oxide (Maeng et al., Applied Physics Letters 96, 082905, 2010).", "limits": "There is no silicon channel, gate metal or fixed charge, and the layer was put at the interface by hand. The potentials have no explicit long-range electrostatics. PET-MAD's energies favour large dipoles more than r²SCAN's do, so it probably exaggerates differences between layers. The slab's free faces can set its gap. The melt's height is fixed by an assumed volume for each oxide, which the added thickness mostly repeats.", "note": "This is one small glass. Its step scatters from glass to glass by 0.6 to 1.2 V, depending on the layer, so only the mean of many is a prediction. A state's shares are as the DFT code divides it among the atoms, and another division would give other shares.", "zero_of_the_shifts": "The blank only adds HfO₂ to HfO₂, which should shift nothing, yet its vacuum step lies 0.26 ± 0.05 V from that of the stack with no layer, for an unknown cause. So the zero of these shifts is unsure by about that much, and those from the blank were mostly more negative than the measured ones.", "threshold_shift_of_all_cells_V": {"mean": -0.882, "standard_error": 0.079, "cells": 122, "mean_from_the_stack_with_no_layer": -0.603}, "r2SCAN": {"vacuum_step_hafnia_less_silica_eV": -1.742, "slab_gap_eV": 2.838, "highest_filled_state_shares": {"O": 0.59, "Si": 0.02, "Hf": 0.01, "Ag": 0.38, "Ti": 0.01}, "lowest_empty_state_shares": {"O": 0.42, "Si": 0.02, "Hf": 0.08, "Ag": 0.41, "Ti": 0.06}, "threshold_shift_V": 0.774, "largest_force_left_eV_per_angstrom": 0.075, "dopants": {"Ag": {"effective_coordination_number": 3.84, "oxygen_bond_angstrom": 2.362, "share_of_its_oxygens_on_Si": 0.36, "share_of_its_oxygens_on_Hf": 0.73}, "Ti": {"effective_coordination_number": 4.2, "oxygen_bond_angstrom": 1.865, "share_of_its_oxygens_on_Si": 0.38, "share_of_its_oxygens_on_Hf": 0.5}}, "Si_O_Si_bridges": 44, "oxygens_on_one_Si": 8, "O_O_bonds": 0}, "structure_from_the_learned_potentials": {"cell_angstrom": [10.5, 10.5, 29.0], "elements": "O O O Si O O Si O O Si Si Si O O Si Si O Si O Si O Si Si Si O O Si O Si O O O Si Si O O Si O O Si O O Si O O O O O O O O O O Si O Si Si O O Si O O O O O O O O Si O O O O Hf Hf O O O O O O O O Hf Hf O O Hf O O O Hf O O O O Hf Hf O O O O Hf O Hf O O O Hf O Hf Hf O O O O O Hf Hf Hf O O O Hf Hf O O Hf O Hf O O O Hf O Hf O O O O Hf O Hf O Ag O O Ag Ag Ti O Ag O O Ag O Ti Ag O", "tags": "011011110011110001000010000011011101011110111101000011001110011110001010212112212221211212111111112222111222212212111221122122111222221121122211111111111111111", "positions_angstrom": [[9.99, 1.163, 5.635], [6.657, 1.377, 11.134], [2.595, 1.767, 14.159], [6.334, 0.602, 7.425], [10.034, 8.168, 9.596], [7.202, 5.664, 12.443], [8.043, 4.212, 12.172], [0.387, 9.044, 11.696], [8.33, 4.993, 8.127], [7.31, 4.896, 9.392], [10.472, 1.52, 9.441], [4.584, 8.763, 10.218], [8.391, 9.886, 10.932], [10.268, 1.32, 13.434], [10.016, 8.405, 8.016], [2.273, 7.023, 7.245], [2.165, 5.665, 6.347], [6.998, 6.98, 11.394], [5.89, 4.426, 8.711], [10.462, 2.546, 6.424], [2.137, 4.033, 8.416], [7.879, 7.685, 6.202], [3.092, 2.864, 13.041], [8.198, 4.75, 6.511], [9.816, 9.944, 7.515], [5.176, 10.099, 6.873], [4.969, 8.501, 7.095], [7.59, 0.715, 6.406], [5.262, 0.889, 11.831], [7.154, 6.391, 9.917], [8.616, 7.689, 7.639], [4.233, 2.129, 12.09], [0.507, 3.885, 11.418], [9.452, 8.688, 11.01], [2.608, 6.528, 8.77], [7.698, 3.915, 10.605], [9.007, 10.452, 6.19], [9.681, 4.397, 12.201], [3.243, 5.386, 11.06], [7.669, 0.588, 10.153], [2.216, 0.242, 11.99], [3.49, 7.952, 6.65], [3.34, 5.744, 12.751], [8.477, 7.637, 11.798], [8.881, 1.48, 9.671], [5.617, 0.163, 13.265], [8.546, 9.016, 5.438], [0.422, 2.55, 10.557], [6.987, 0.029, 8.79], [0.841, 7.789, 7.294], [8.214, 6.169, 5.668], [1.482, 3.083, 6.063], [5.727, 8.0, 11.187], [6.114, 0.504, 14.795], [6.249, 7.796, 6.357], [5.566, 3.624, 7.312], [2.298, 5.222, 9.675], [4.599, 6.656, 13.06], [0.911, 0.165, 9.669], [2.477, 4.132, 6.831], [10.492, 2.224, 8.007], [7.748, 3.142, 13.3], [4.778, 10.308, 10.709], [2.89, 8.759, 10.362], [3.693, 4.293, 13.541], [5.664, 2.043, 7.625], [4.088, 3.887, 6.684], [4.992, 8.235, 8.684], [1.655, 9.756, 10.851], [6.736, 4.058, 6.264], [0.848, 5.103, 10.396], [9.41, 3.754, 6.081], [3.579, 0.441, 21.548], [8.649, 0.415, 19.387], [2.166, 5.698, 22.033], [1.963, 0.175, 17.924], [4.892, 9.379, 19.101], [8.787, 2.199, 23.513], [8.789, 9.195, 23.514], [10.275, 1.537, 16.271], [1.051, 0.448, 21.748], [6.302, 3.949, 21.748], [0.729, 9.199, 23.56], [6.466, 5.719, 18.206], [10.083, 0.447, 23.14], [7.953, 5.699, 19.904], [1.296, 9.398, 14.461], [2.167, 9.197, 22.034], [5.264, 5.847, 19.763], [8.788, 5.699, 23.515], [10.036, 1.853, 19.197], [8.964, 3.722, 19.368], [2.592, 2.989, 17.03], [4.771, 1.427, 18.296], [7.592, 7.495, 17.843], [5.133, 7.289, 17.609], [4.157, 7.458, 19.501], [4.503, 2.705, 16.873], [8.83, 7.442, 21.556], [3.537, 9.195, 23.506], [8.831, 0.443, 21.557], [0.728, 2.198, 23.561], [1.276, 8.365, 18.4], [2.302, 2.108, 19.841], [8.834, 7.594, 19.446], [6.303, 0.45, 21.748], [3.577, 3.945, 21.55], [1.049, 3.948, 21.745], [4.83, 7.448, 23.135], [10.32, 6.867, 18.314], [7.419, 9.199, 22.041], [2.165, 2.199, 22.033], [7.678, 0.821, 14.936], [5.976, 2.198, 23.561], [9.997, 7.242, 15.471], [8.179, 4.557, 17.727], [7.648, 2.226, 19.865], [4.83, 0.447, 23.133], [10.083, 3.947, 23.139], [10.143, 5.341, 16.706], [7.534, 9.16, 19.93], [1.052, 7.447, 21.747], [6.304, 7.449, 21.75], [0.979, 2.025, 17.754], [4.83, 3.947, 23.134], [5.977, 5.697, 23.562], [2.422, 6.706, 19.011], [6.308, 9.123, 17.707], [5.194, 1.708, 15.338], [7.417, 2.199, 22.04], [3.535, 2.196, 23.504], [3.537, 5.699, 23.505], [0.73, 5.696, 23.56], [10.082, 7.447, 23.139], [10.062, 9.3, 19.166], [9.075, 2.275, 14.663], [3.579, 7.443, 21.548], [2.02, 8.183, 16.585], [9.532, 4.121, 15.312], [8.828, 3.946, 21.557], [7.418, 5.698, 22.042], [5.977, 9.2, 23.561], [3.391, 0.48, 19.385], [7.773, 10.469, 17.667], [8.67, 6.449, 14.015], [2.456, 9.118, 19.925], [1.707, 3.452, 12.401], [9.583, 9.747, 15.986], [2.616, 4.427, 19.201], [1.296, 7.332, 15.01], [0.209, 4.038, 18.212], [3.646, 5.815, 16.276], [5.725, 9.661, 15.76], [5.374, 4.444, 17.124], [3.183, 10.1, 15.891], [1.461, 5.728, 15.997], [1.351, 0.472, 13.586], [4.941, 8.05, 14.493], [2.019, 6.501, 13.448]]}, "structure_after_r2SCAN": {"cell_angstrom": [10.5, 10.5, 29.0], "elements": "O O O Si O O Si O O Si Si Si O O Si Si O Si O Si O Si Si Si O O Si O Si O O O Si Si O O Si O O Si O O Si O O O O O O O O O O Si O Si Si O O Si O O O O O O O O Si O O O O Hf Hf O O O O O O O O Hf Hf O O Hf O O O Hf O O O O Hf Hf O O O O Hf O Hf O O O Hf O Hf Hf O O O O O Hf Hf Hf O O O Hf Hf O O Hf O Hf O O O Hf O Hf O O O O Hf O Hf O Ag O O Ag Ag Ti O Ag O O Ag O Ti Ag O", "tags": "011011110011110001000010000011011101011110111101000011001110011110001010212112212221211212111111112222111222212212111221122122111222221121122211111111111111111", "positions_angstrom": [[9.99, 1.163, 5.635], [6.659, 1.416, 11.054], [2.669, 1.765, 14.117], [6.334, 0.602, 7.425], [10.026, 8.168, 9.59], [7.237, 5.68, 12.427], [8.07, 4.238, 12.141], [0.39, 9.019, 11.683], [8.33, 4.993, 8.127], [7.31, 4.896, 9.392], [10.518, 1.533, 9.448], [4.581, 8.786, 10.187], [8.4, 9.902, 10.93], [10.31, 1.375, 13.063], [10.016, 8.405, 8.016], [2.273, 7.023, 7.245], [2.165, 5.665, 6.347], [6.972, 7.001, 11.382], [5.89, 4.426, 8.711], [10.462, 2.546, 6.424], [2.137, 4.033, 8.416], [7.879, 7.685, 6.202], [3.133, 2.852, 12.982], [8.198, 4.75, 6.511], [9.816, 9.944, 7.515], [5.176, 10.099, 6.873], [4.969, 8.501, 7.095], [7.59, 0.715, 6.406], [5.256, 0.9, 11.691], [7.113, 6.388, 9.916], [8.616, 7.689, 7.639], [4.228, 2.122, 11.989], [0.556, 3.908, 11.4], [9.449, 8.694, 11.0], [2.608, 6.528, 8.77], [7.717, 3.921, 10.589], [9.007, 10.452, 6.19], [9.708, 4.385, 12.155], [3.379, 5.276, 10.946], [7.7, 0.602, 10.129], [2.252, 0.196, 12.027], [3.49, 7.952, 6.65], [3.494, 5.682, 12.587], [8.459, 7.652, 11.773], [8.931, 1.496, 9.704], [5.642, 0.08, 13.062], [8.546, 9.016, 5.438], [0.527, 2.603, 10.495], [6.987, 0.029, 8.79], [0.841, 7.789, 7.294], [8.214, 6.169, 5.668], [1.482, 3.083, 6.063], [5.747, 8.081, 11.163], [6.293, 0.432, 14.521], [6.249, 7.796, 6.357], [5.566, 3.624, 7.312], [2.334, 5.201, 9.642], [4.785, 6.553, 12.906], [0.942, 0.172, 9.694], [2.477, 4.132, 6.831], [10.492, 2.224, 8.007], [7.738, 3.161, 13.251], [4.744, 10.365, 10.548], [2.9, 8.732, 10.393], [3.791, 4.268, 13.456], [5.664, 2.043, 7.625], [4.088, 3.887, 6.684], [4.992, 8.235, 8.684], [1.666, 9.74, 10.873], [6.736, 4.058, 6.264], [0.917, 5.156, 10.427], [9.41, 3.754, 6.081], [3.813, 0.406, 21.146], [8.917, 0.378, 18.996], [2.4, 5.663, 21.631], [2.234, 0.154, 17.52], [5.122, 9.366, 18.759], [9.021, 2.165, 23.111], [9.023, 9.16, 23.112], [10.605, 1.507, 15.819], [1.285, 0.414, 21.346], [6.536, 3.915, 21.346], [0.963, 9.164, 23.158], [6.72, 5.698, 17.837], [10.317, 0.413, 22.738], [8.189, 5.668, 19.514], [1.163, 9.422, 14.369], [2.401, 9.163, 21.632], [5.506, 5.81, 19.382], [9.022, 5.665, 23.113], [10.277, 1.798, 18.749], [9.217, 3.674, 18.989], [2.856, 3.039, 16.739], [5.035, 1.468, 18.01], [7.884, 7.455, 17.44], [5.416, 7.283, 17.262], [4.41, 7.43, 19.118], [4.758, 2.713, 16.569], [9.064, 7.408, 21.154], [3.771, 9.161, 23.104], [9.065, 0.409, 21.155], [0.963, 2.164, 23.159], [1.531, 8.332, 18.011], [2.517, 2.062, 19.463], [9.102, 7.55, 19.052], [6.537, 0.416, 21.346], [3.812, 3.91, 21.148], [1.284, 3.913, 21.343], [5.064, 7.413, 22.733], [10.604, 6.82, 17.994], [7.653, 9.164, 21.639], [2.399, 2.164, 21.631], [7.87, 0.695, 14.57], [6.211, 2.164, 23.16], [10.164, 7.12, 15.207], [8.432, 4.512, 17.359], [7.906, 2.178, 19.477], [5.064, 0.412, 22.732], [10.317, 3.913, 22.737], [10.354, 5.286, 16.362], [7.753, 9.119, 19.507], [1.286, 7.413, 21.345], [6.538, 7.415, 21.348], [1.252, 1.994, 17.356], [5.064, 3.913, 22.732], [6.211, 5.663, 23.16], [2.685, 6.687, 18.615], [6.591, 9.088, 17.426], [5.437, 1.673, 15.074], [7.651, 2.164, 21.638], [3.77, 2.162, 23.102], [3.772, 5.665, 23.103], [0.964, 5.662, 23.158], [10.317, 7.412, 22.737], [10.31, 9.264, 18.794], [9.201, 2.247, 14.396], [3.814, 7.409, 21.147], [2.339, 8.128, 16.219], [9.776, 4.064, 14.995], [9.062, 3.912, 21.155], [7.652, 5.664, 21.64], [6.211, 9.166, 23.159], [3.635, 0.459, 19.002], [8.043, 10.46, 17.27], [8.494, 6.571, 14.052], [2.682, 9.09, 19.532], [1.744, 3.481, 12.403], [9.615, 9.657, 15.598], [2.859, 4.411, 18.806], [1.468, 7.285, 14.736], [0.459, 3.997, 17.875], [3.891, 5.769, 15.876], [5.945, 9.611, 15.504], [5.65, 4.443, 16.73], [3.411, 10.065, 15.458], [1.683, 5.688, 15.668], [1.324, 0.528, 13.572], [5.189, 7.952, 14.31], [2.191, 6.531, 13.173]]}, "run_times": ["melt and quench of 2 cells with the learned potential PET-MAD, 64 runs (159 atoms): 2,038 to 5,096 s each on 4 vCPUs (AMD EPYC, Intel Xeon).", "r²SCAN relaxation, 122 runs (159 atoms): 91 to 1,051 s each on 16 vCPUs (AMD EPYC, Intel Xeon).", "HSE06 single point, 4 runs (159 atoms): 439 to 852 s each on 16 vCPUs (AMD EPYC, Intel Xeon)."]}